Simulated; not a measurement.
{"formula": "Na2Mn2TiS6", "space_group": "C2/m", "property": "electric field gradients and quadrupole couplings", "method": {"name": "r²SCAN", "program": "dft", "known_error": "In our tests on 74 crystals, none a known magnet or with a U, 83 quadrupole couplings lay typically 10% from the measured ones, but small ones can be far off, and in four salts with nearly degenerate d orbitals Fe's Mössbauer splittings were mostly 1.6 to 3 times too large."}, "notes": ["The gradients are for atoms at rest. Vzz is the tensor's principal value of largest size. A coupling is the size of eQVzz/h, for the isotope's tabulated quadrupole moment Q (Stone, IAEA, INDC(NDS)-0833, 2021). A site's number counts its element's sites in the structure's order.", "The remaining notes are on the crystal's structure and ground state.", "r²SCAN can choose the wrong magnetic order, or give one to a crystal that really has none."], "caution": "The crystal's structure or ground state is in some doubt; see the notes after the results.", "values": {"sites": {"Na": {"Vzz_1e21_V_per_m2": -0.57, "asymmetry": 0.57, "Vzz_axis": "at 51° to its shortest bond (to S)", "isotope": "23Na", "quadrupole_coupling_size_MHz": 1.44, "highest_NQR_line_MHz": 0.758}, "Mn": {"Vzz_1e21_V_per_m2": 0.63, "asymmetry": 0.62, "isotope": "55Mn", "quadrupole_coupling_size_MHz": 5.06, "highest_NQR_line_MHz": 1.43}, "Ti": {"Vzz_1e21_V_per_m2": 3.77, "asymmetry": 0.21, "isotope": "49Ti", "quadrupole_coupling_size_MHz": 22.5, "highest_NQR_line_MHz": 4.81}, "S1": {"Vzz_1e21_V_per_m2": -3.42, "asymmetry": 0.21, "isotope": "33S", "quadrupole_coupling_size_MHz": 5.73, "highest_NQR_line_MHz": 2.89}, "S2": {"Vzz_1e21_V_per_m2": 4.96, "asymmetry": 0.56, "isotope": "33S", "quadrupole_coupling_size_MHz": 8.32, "highest_NQR_line_MHz": 4.38}}}, "structure": {"cell": {"a": 6.378, "b": 10.301, "c": 7.093, "beta": 109.33}, "sites": [["Na", "4g", 0, 0.1697, 0], ["Mn", "4h", 0, 0.332, 0.5], ["Ti", "2c", 0, 0, 0.5], ["S", "4i", 0.2714, 0, 0.3077], ["S", "8j", 0.2169, 0.1682, 0.7082]], "relaxed_in": "r²SCAN", "starting_structure": "a calculated one from the Alexandria database"}, "ground_state": {"method": "r²SCAN", "program": "dft", "energy_above_hull_meV_per_atom": 1, "magnetic_order": "antiferromagnetic"}, "notes_on_the_results": {"notes": ["The gradients are those of the magnetic state, whose order, uneven filling of the orbitals or slight distortion can give a site a gradient or an asymmetry that the structure's symmetry forbids. Where it makes a site's atoms differ, the largest is given. Vzz runs from +4.72 to +4.96 at S2. An NQR line leaves out the hyperfine field of that order, which would split it.", "The remaining notes are on the crystal's structure and ground state.", "Without a U, the gap in r²SCAN of a compound with moments on an open d shell can be several times too narrow."]}, "run_times": {"this_property": ["r²SCAN single point with electric field gradients (22 atoms, 90 k-points, spin-polarised): 51 s on 16 vCPUs (Intel Xeon)."]}}